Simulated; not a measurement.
{"material": "SrVO₃ on GaN(0001)", "family": "contacts to nitride semiconductors", "design": {"semiconductor": "GaN", "face": "(0001)", "contact": "SrVO3"}, "name": "SrVO₃ on GaN(0001)", "semiconductor": "GaN", "semiconductor_face": "(0001)", "contact": "SrVO3", "contact_structure": "relaxed from COD 1512117", "contact_space_group": "Pm-3m", "spin": "none, so any magnetic order is left out", "terminating_element": null, "segregated_element": null, "method": "Periodic cells of alternating semiconductor and contact, each with two interfaces and its own orientation of the contact, which takes the strain. The learned potential PET-MAD chose each cell's endings and arrangement. Our DFT code then relaxed all but the semiconductor's middle in r²SCAN (PAW, 480 eV). A barrier joins r²SCAN's Fermi level to the bulk's HSE06 band edges through the electrostatic potential in that middle, with spin–orbit coupling in the valence edge. It is the named face's, and the interface energy is the mean of that face's and the opposite one's. The interface energy is against the bulk semiconductor and the strained contact, whose strain energy is the learned potential's, at the chemical potentials given, which are in the middle of any range that is left free, and against the pure element for any added atoms. That with no reservoir has each cell at the potentials that favour it least, of those that the two crystals allow. A relaxation has settled once its forces are under 0.12 eV/Å and the next step promises under 0.03 eV, or once they are under 0.35 eV/Å and two steps have gained under 0.03 eV.", "check_against_measurements": {"summary": "This method failed its comparison with measurements on such contacts. Against published electron barriers of 13 contacts on GaN and AlN, it was 1.16 eV off (root mean square), though studies of n-type and p-type layers differ by more than that among themselves. Within one study, the difference between two contacts was 1.00 eV off, which is worse than the 0.42 eV of predicting none. AlGaN₂, BN, most compounds and interface energies are unchecked. That comparison came before the search was made to favour stoichiometric faces, and a rerun of most of its cases was still worse than predicting none. The calculated gaps of GaN and AlN are 3.15 and 5.61 eV, against a measured 3.43 (Liu et al., MRS Proceedings) and 6.02 (Physical Review B 82, 075208, 2010). So these values are this method's, and aren't known to be a real contact's.", "properties": {}}, "notes": ["on this polar face the barrier is rough, as the potential's slope in the semiconductor's middle is followed in a straight line to the face", "every interface is clean and at 0 K; the search lets the outer 3 to 4 Å of each crystal mix, which for a reactive metal can take up most or all of the contact, as that may be only 11 Å thick", "the search is short and can miss the lowest arrangement, and the barriers have no image lowering or band bending", "the k-mesh is shifted to leave out the zone's centre, so states at a band's very edge aren't sampled; a negative barrier means that the Fermi level lies in the band, and its size is rough", "VASP supplied the band edges' small steps from the k-mesh to the true extrema, and the spin–orbit shift", "in choosing the cells, any more or less N than a stoichiometric face has was priced at whichever end of the semiconductor's range of chemical potentials favours it least", "the search could add or remove outer atoms, so the element that meets the contact needn't be the one that usually ends this face"], "caution": "Some of these results are doubtful; see the notes after them.", "electron_barrier_eV": 0.29, "hole_barrier_eV": 2.86, "hse06_band_gap_eV": 3.15, "interface_energy_J_per_m2": -0.2, "interface_energy_with_no_reservoir_J_per_m2": 4.99, "values_are": "means over the cells", "cells_without_a_result": 0, "barrier_standard_error_eV": 0.27, "barrier_standard_error_is": "from the 0.27 eV by which such a contact's cells usually scatter", "chemical_potentials_against_the_elements_eV": {"Ga": -0.65, "N": -0.65, "Sr": -5.05, "V": -5.05, "O": -1.68}, "cells": [{"contact_face": "(111)", "contact_strains_percent": [2.0, 2.0], "area_angstrom2": 26.4, "formula": "Ga30N27O21Sr5V6", "electron_barrier_eV": 0.29, "hole_barrier_eV": 2.86, "interface_energy_J_per_m2": -0.2, "rough_electron_barrier_at_the_opposite_face_eV": 2.73, "k_mesh": [6, 6, 1], "largest_force_eV_per_angstrom": 0.126, "relaxation_settled": true, "thickest_mixed_layer_angstrom": 0.8, "contact_atoms": 32, "contact_atoms_over_3.6_angstrom_from_the_semiconductors": 18, "structure_from_the_learned_potential": {"lattice_angstrom": [[0.0, 5.523, 0.0], [-4.783, -2.761, 0.0], [-0.381, 1.101, 39.468]], "species": ["V", "O", "O", "Sr", "O", "V", "O", "O", "O", "Ga", "Ga", "N", "N", "N", "Ga", "Ga", "Ga", "N", "N", "N", "Ga", "Ga", "Ga", "N", "N", "N", "Ga", "Ga", "Ga", "N", "N", "N", "Ga", "Ga", "Ga", "N", "N", "N", "Ga", "Ga", "Ga", "N", "N", "N", "Ga", "Ga", "Ga", "N", "N", "N", "Ga", "Ga", "Ga", "N", "N", "N", "Ga", "Ga", "Ga", "N", "N", "N", "Ga", "Ga", "Ga", "O", "O", "O", "Ga", "V", "O", "O", "Sr", "O", "V", "O", "O", "O", "Sr", "V", "O", "O", "O", "Sr", "V", "O", "O", "O", "Sr"], "cartesian_positions_angstrom": [[-4.356, 2.034, -16.967], [-2.686, 2.041, -15.974], [-0.377, 3.343, -15.962], [-2.759, -0.733, -15.827], [-0.38, 0.652, -15.739], [-1.15, 2.009, -14.986], [-2.319, 4.086, -13.522], [-2.231, 1.332, -13.502], [-0.027, 2.551, -13.488], [-3.142, -0.06, -12.645], [-1.607, 2.79, -12.467], [-3.186, 0.001, -10.745], [-1.593, 2.764, -10.62], [0.003, -0.004, -10.664], [-4.761, -0.983, -10.063], [-3.249, 1.851, -10.056], [-1.547, -0.871, -10.048], [-4.773, -0.909, -8.095], [-3.179, 1.828, -8.092], [-1.606, -0.92, -8.088], [-4.779, -2.76, -7.479], [-1.591, 2.761, -7.473], [-3.188, 0.0, -7.451], [-3.187, -0.0, -5.497], [0.001, 0.0, -5.51], [-1.593, 2.76, -5.508], [0.0, 1.84, -4.875], [-1.59, -0.922, -4.876], [-3.188, 1.844, -4.876], [0.0, 1.841, -2.917], [-1.594, -0.92, -2.917], [-3.188, 1.841, -2.917], [-3.188, 0.0, -2.277], [0.0, 0.0, -2.277], [-1.594, 2.761, -2.277], [-3.188, 0.0, -0.32], [0.0, 0.0, -0.32], [-1.594, 2.761, -0.32], [0.0, 1.841, 0.32], [-1.594, -0.92, 0.32], [-3.188, 1.841, 0.32], [0.0, 1.841, 2.277], [-1.594, -0.92, 2.277], [-3.188, 1.841, 2.277], [-3.188, 0.0, 2.917], [0.0, 0.0, 2.917], [-1.594, 2.761, 2.917], [-3.19, 0.0, 4.884], [0.0, -0.001, 4.88], [-1.596, 2.76, 4.879], [-0.003, 1.839, 5.497], [-1.592, -0.922, 5.495], [-3.189, 1.843, 5.503], [-1.591, 4.597, 7.464], [-0.007, 1.838, 7.468], [-3.19, 1.846, 7.48], [-3.189, -0.007, 8.058], [-1.591, 2.766, 8.089], [-0.009, 0.002, 8.088], [-3.188, -0.012, 10.018], [-0.016, 0.001, 10.077], [-1.588, 2.767, 10.096], [-3.188, 1.82, 10.586], [-4.764, -0.907, 10.663], [-1.622, -0.914, 10.671], [-3.341, 1.716, 12.462], [-4.57, -0.968, 12.543], [-1.634, -0.728, 12.589], [-0.004, 0.057, 13.206], [-3.094, 0.236, 13.696], [-1.533, 0.621, 14.712], [-4.167, 1.739, 14.72], [-1.544, 3.098, 14.79], [-3.711, -0.991, 14.888], [-4.762, -2.324, 16.012], [-0.726, 1.841, 16.99], [-3.192, 3.077, 17.021], [-0.865, 4.613, 16.985], [-3.164, 0.422, 17.071], [-1.578, 3.184, 18.111], [-2.401, -0.99, 19.221], [-4.75, 0.454, 19.18], [-2.316, 1.767, 19.204], [-4.773, -2.333, 19.256], [-3.174, 0.431, 20.332], [-3.961, 1.826, 21.356], [-1.586, 0.424, 21.443], [-4.013, -0.928, 21.431], [-1.573, 3.18, 21.32]]}, "structure_relaxed_in_r2scan": {"lattice_angstrom": [[0.0, 5.523, 0.0], [-4.783, -2.761, 0.0], [-0.352, 0.997, 39.433]], "species": ["V", "O", "O", "Sr", "O", "V", "O", "O", "O", "Ga", "Ga", "N", "N", "N", "Ga", "Ga", "Ga", "N", "N", "N", "Ga", "Ga", "Ga", "N", "N", "N", "Ga", "Ga", "Ga", "N", "N", "N", "Ga", "Ga", "Ga", "N", "N", "N", "Ga", "Ga", "Ga", "N", "N", "N", "Ga", "Ga", "Ga", "N", "N", "N", "Ga", "Ga", "Ga", "N", "N", "N", "Ga", "Ga", "Ga", "N", "N", "N", "Ga", "Ga", "Ga", "O", "O", "O", "Ga", "V", "O", "O", "Sr", "O", "V", "O", "O", "O", "Sr", "V", "O", "O", "O", "Sr", "V", "O", "O", "O", "Sr"], "cartesian_positions_angstrom": [[-4.399, 2.092, -16.946], [-2.729, 2.109, -15.96], [-0.416, 3.408, -15.954], [-2.807, -0.654, -15.774], [-0.426, 0.723, -15.757], [-1.192, 2.076, -14.982], [-2.319, 4.054, -13.523], [-2.223, 1.31, -13.505], [-0.019, 2.553, -13.496], [-3.135, -0.082, -12.637], [-1.596, 2.765, -12.458], [-3.183, -0.012, -10.743], [-1.589, 2.75, -10.617], [0.006, -0.015, -10.66], [-4.758, -0.996, -10.061], [-3.247, 1.84, -10.058], [-1.544, -0.884, -10.05], [-4.771, -0.918, -8.088], [-3.178, 1.82, -8.087], [-1.604, -0.928, -8.083], [-4.778, -2.769, -7.483], [-1.59, 2.752, -7.474], [-3.186, -0.008, -7.452], [-3.186, -0.004, -5.49], [0.002, -0.004, -5.508], [-1.592, 2.757, -5.503], [0.0, 1.835, -4.882], [-1.59, -0.925, -4.883], [-3.187, 1.839, -4.883], [0.0, 1.841, -2.917], [-1.594, -0.92, -2.917], [-3.188, 1.841, -2.917], [-3.188, 0.0, -2.277], [0.0, 0.0, -2.277], [-1.594, 2.761, -2.277], [-3.188, 0.0, -0.32], [0.0, 0.0, -0.32], [-1.594, 2.761, -0.32], [0.0, 1.841, 0.32], [-1.594, -0.92, 0.32], [-3.188, 1.841, 0.32], [0.0, 1.841, 2.277], [-1.594, -0.92, 2.277], [-3.188, 1.841, 2.277], [-3.188, 0.0, 2.917], [0.0, 0.0, 2.917], [-1.594, 2.761, 2.917], [-3.186, 0.014, 4.885], [0.004, 0.013, 4.882], [-1.592, 2.774, 4.88], [0.001, 1.854, 5.503], [-1.589, -0.908, 5.502], [-3.185, 1.858, 5.508], [-1.585, 4.624, 7.465], [0.001, 1.866, 7.467], [-3.182, 1.872, 7.476], [-3.182, 0.022, 8.077], [-1.584, 2.791, 8.104], [0.0, 0.029, 8.1], [-3.178, 0.032, 10.025], [-0.002, 0.042, 10.067], [-1.578, 2.804, 10.087], [-3.177, 1.864, 10.631], [-4.755, -0.868, 10.685], [-1.607, -0.876, 10.689], [-3.325, 1.805, 12.484], [-4.571, -0.923, 12.554], [-1.617, -0.683, 12.568], [-0.001, 0.081, 13.251], [-3.142, 0.216, 13.715], [-1.565, 0.556, 14.71], [-4.176, 1.608, 14.725], [-1.574, 3.049, 14.771], [-3.739, -1.108, 14.862], [-4.763, -2.382, 15.996], [-0.734, 1.79, 16.975], [-3.197, 3.017, 17.01], [-0.879, 4.547, 16.974], [-3.181, 0.363, 17.065], [-1.588, 3.131, 18.089], [-2.414, -1.045, 19.2], [-4.767, 0.411, 19.169], [-2.326, 1.718, 19.19], [-4.783, -2.385, 19.234], [-3.185, 0.375, 20.342], [-3.966, 1.78, 21.357], [-1.604, 0.374, 21.424], [-4.014, -0.967, 21.407], [-1.585, 3.133, 21.296]]}}], "notes_on_the_results": {"notes": ["a negative interface energy may mean that the two crystals gain by reacting, or may come from where a free chemical potential was put in its range. The barrier is that of the arrangements found, and another search could give a different one", "the search could add or remove atoms at the chemical potentials given, as if from a reservoir, and the interface energy includes what that gained; had the two crystals been their only source, with pure elements left over, the same cells would give 4.99 J/m², or less if those elements reacted in turn"]}, "run_times": ["structure search with the learned potential PET-MAD, 2 runs (89 to 148 atoms): 688 to 1,003 s each on 16 vCPUs (AMD EPYC).", "r²SCAN relaxation in our DFT code (89 atoms): 248 s on 16 vCPUs (AMD EPYC).", "r²SCAN single point in our DFT code (89 atoms): 198 s on 16 vCPUs (AMD EPYC)."]}